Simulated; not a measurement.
{"formula": "MnFeSi", "space_group": "P-62m", "property": "optical response and colour of a metal", "method": {"name": "r²SCAN", "program": "dft", "known_error": "In our tests on 21 metals, its reflectance near 633 nm missed the measured one by 4 percentage points in the median, but by 19 to 28 in copper, TiN and AuAl₂, and in an earlier test by 38 in VN."}, "notes": ["The spectrum is that of independent particles, without local fields or spin–orbit coupling. The free electrons' damping isn't calculated, but taken as 0.1 eV. The transitions between bands are smeared by 0.1 eV, and their lifetimes, which would smooth peaks and dips, are left out.", "A reflectance is a flat surface's at normal incidence, and the colour is that of its mirror reflection in daylight. They and ε are means over polarisations. The film is free-standing and has that mean ε, and the sunlight is AM1.5G. The sphere is far smaller than the wavelength, and a value for a range is a mean over photon energy.", "These are the figures of the magnetic order that is given, and can change much with that order. The plasma energy and colour can be far off if the moments are false.", "The lowest plasmon is taken as the first energy at which ε₁ rises through zero with an ε₂ under 2, or under 5 if that zero is sharp. The strongest peak of energy loss can lie far higher. Over 8 eV ε₁ often grazes zero, so the plasmon can be many eV wide, and another zero could have counted. Its energy hasn't been tested against measurement.", "The remaining notes are on the crystal's structure and ground state.", "r²SCAN puts the magnetic metals Cr, Fe and Co too low in energy beside many of their compounds, so one that has been made can seem unstable, most of all where that element is among its competing phases.", "r²SCAN can give a metal moments that are too large, or that the real one lacks, and can choose the wrong order.", "r²SCAN's large moments on Mn made several metals' volumes over 5% too large in our tests."], "caution": "The crystal's structure or ground state is in some doubt; see the notes after the results.", "values": {"unscreened_plasma_energy_of_free_electrons_eV": 3.29, "least_unscreened_plasma_energy_over_polarisations_eV": 2.89, "polarisation_of_plasmon_and_onset": "along c", "lowest_plasmon_eV": 20.82, "interband_onset_eV": null, "reflectance_percent": {"450 nm": 55, "550 nm": 56, "633 nm": 57, "650 nm": 57}, "permittivity_at_633_nm": {"ε1": 2.9, "ε2": 27}, "interband_ε2": {"0.5 eV": 31, "0.75 eV": 25, "1 eV": 20, "1.25 eV": 24, "1.5 eV": 31, "2 eV": 26, "3 eV": 13, "5 eV": 8.2}, "colour_CIELAB": {"L*": 79, "a*": 0, "b*": 2, "C*": 2}, "sunlight_absorbed_by_an_opaque_piece_percent": 45, "daylight_through_a_10_nm_film_percent": 19, "width_of_hyperbolic_range_eV": 0.0, "absorption_of_a_small_sphere_in_water_um2_per_um3": {"400 to 700 nm": 14, "700 to 1350 nm": 3.8}, "mean_interband_ε2_from_800_to_2500_nm": 25}, "structure": {"cell": {"a": 6.389, "c": 3.075}, "sites": [["Mn", "3f", 0.3907, 0, 0], ["Fe", "3g", 0.7318, 0, 0.5], ["Si", "1a", 0, 0, 0], ["Si", "2d", "1/3", "2/3", 0.5]], "relaxed_in": "r²SCAN", "starting_structure": "a calculated one from the Open Quantum Materials Database"}, "ground_state": {"method": "r²SCAN", "program": "dft", "energy_above_hull_meV_per_atom": 12, "magnetic_order": "ferromagnetic"}, "notes_on_the_results": {"notes": ["The free electrons' plasma energy is 3.29 eV (2.9 across c and 4.0 along c). The plasmon is given for light polarised along c, where the crystal conducts best. That polarisation's ε₁ first rises through zero at 0.90 eV, but with an ε₂ of 13 that is too damped to count as a plasmon. The lowest zero that is sharp, or has little loss, is the plasmon at 20.82 eV.", "Up to 8 eV, the mean ε₂ of the transitions between bands has local peaks of 32 at 1.6 eV and 9.0 at 5.7 eV. For light polarised along c, the ε₂ of the transitions between bands is already over 1 at 0.3 eV, the lowest energy that is looked at, so no onset is given. A clear window, in which it stays under 1 just above the plasmon, is looked for only where the plasmon lies under 5 eV.", "At 633 nm, depending on the polarisation, it reflects 59% across c and 52% along c, a contrast of 6 points by the unrounded values.", "Between 0.5 and 5 eV, a small sphere of it in water absorbs with its most prominent peak at 4.24 eV, where its cross-section for each volume is 49 μm² per μm³ and ε is −0.40 + 7.0i for the polarisation that absorbs most. The sphere's plasmon needs ε₁ near −3.5 and a small ε₂.", "From 5.95 eV to 6.89 eV, ε₁ is negative for one polarisation and positive for another, and that is the widest of several such stretches. But to count as hyperbolic it has to be larger in size than ε₂ in both, and no such range is 0.05 eV wide. Within that stretch it comes nearest at 6.74 eV, where ε is −0.73 + 7.3i across c and 0.93 + 8.9i along c.", "The remaining notes are on the crystal's structure and ground state.", "The crystal lies 12 meV per atom above another structure of this formula, one built by analogy with a form of MnNiSi, in space group Pnma."]}, "run_times": {"this_property": ["r²SCAN single point with independent-particle optics (9 atoms, 1,024 k-points, 66 empty bands, spin-polarised): 47 min on 4 vCPUs (AMD EPYC)."]}}